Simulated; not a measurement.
{"material": "amorphous SiO₂/largely crystalline HfO₂ with an oxide layer of 75% La and 25% Tc", "family": "dipole layers between amorphous silica and largely crystalline hafnia", "design": {"dopant": "La", "codopant": "Tc", "share": 25}, "added_cations_1e14_per_cm2": {"La": 5.44, "Tc": 1.81}, "method": "Learned potentials made this structure. NEP89 quenched the two films, and PET-MAD relaxed them, and then, with every mass set to 25 u, melted the middle of the stack at 5000 K, held it at 3200 K for 4.5 ps, cooled it to 1400 K in 9 ps and then to 100 K, and relaxed it. r²SCAN at 500 eV (PAW, Γ point, dipole correction) then relaxed it for up to 12 steps, towards 0.12 eV/Å. Atoms tagged 0 stayed where the potentials put them, and those tagged 2 moved as one body. The undoped stacks' and crystalline oxides' values were calculated beforehand in the DFT code, with the same PAW files. A threshold shift is the vacuum step of a blank, which is the same stack with a layer of HfO₂, less this stack's. In trials with Tc alone, no chain of bonds joined the silica to the hafnia in 8 of 11 cells. The shift of such a cell is that of two separate faces with the oxide between them, and not of a bonded gate stack.", "check_against_measurements": "This method missed its check: for six elements, differences between mean shifts were 0.32 V off, where 0.25 was allowed and predicting no change gives 0.44. That supports a large change's direction, and not its size. The other quantities are unchecked. No measured shift was compared for Tc.", "limits": "There is no silicon channel, gate metal or fixed charge, and the layer was put at the interface by hand. The potentials have no explicit long-range electrostatics. PET-MAD's energies favour large dipoles more than r²SCAN's do, so it probably exaggerates differences between layers. The slab's free faces can set its gap. The melt's height is fixed by an assumed volume for each oxide, which the added thickness mostly repeats.", "note": "This is one small glass. Its step scatters from glass to glass by 0.6 to 1.2 V, depending on the layer, so only the mean of many is a prediction. A state's shares are as the DFT code divides it among the atoms, and another division would give other shares.", "zero_of_the_shifts": "The blank only adds HfO₂ to HfO₂, which should shift nothing, yet its vacuum step lies 0.26 ± 0.05 V from that of the stack with no layer, for an unknown cause. So the zero of these shifts is unsure by about that much, and those from the blank were mostly more negative than the measured ones.", "threshold_shift_of_all_cells_V": {"mean": -0.511, "standard_error": 0.071, "cells": 113, "mean_from_the_stack_with_no_layer": -0.247}, "r2SCAN": {"vacuum_step_hafnia_less_silica_eV": -0.92, "slab_gap_eV": 1.528, "highest_filled_state_shares": {"O": 0.93, "Si": 0.02, "Hf": 0.0, "La": 0.05, "Tc": 0.0}, "lowest_empty_state_shares": {"O": 0.47, "Si": 0.0, "Hf": 0.0, "La": 0.03, "Tc": 0.49}, "threshold_shift_V": -0.346, "largest_force_left_eV_per_angstrom": 0.101, "dopants": {"La": {"effective_coordination_number": 5.53, "oxygen_bond_angstrom": 2.423, "share_of_its_oxygens_on_Si": 0.41, "share_of_its_oxygens_on_Hf": 0.41}, "Tc": {"effective_coordination_number": 3.94, "oxygen_bond_angstrom": 1.752, "share_of_its_oxygens_on_Si": 0.11, "share_of_its_oxygens_on_Hf": 0.22}}, "Si_O_Si_bridges": 43, "oxygens_on_one_Si": 10, "O_O_bonds": 0}, "structure_from_the_learned_potentials": {"cell_angstrom": [10.5, 10.5, 30.0], "elements": "O O Si O O O O O O Si Si O Si Si Si O O O Si O O O Si O O O Si Si O O Si O O O Si O Si O O Si O O O O O Si O Si O Si Si O O Si Si Si O O O O O Si O O O O Si Si O O O O Hf O O Hf Hf O O Hf O O O Hf O O O O O O O O O Hf O O O Hf Hf O O Hf O Hf O O Hf O Hf O Hf O O O Hf O Hf Hf O O O O O Hf Hf O Hf Hf Hf Hf O O O O O O Hf O O O O Hf O O O O O O O La O La O O O O La O La O O O La O O La Tc Tc", "tags": "011110111000001011111011111000010110111000100010011000110110111011010101211221211111222112112222112221111222212121111222221121121111112211222222111111111111111111111111", "positions_angstrom": [[4.499, 5.243, 7.965], [1.754, 3.636, 12.295], [5.065, 1.322, 11.202], [5.578, 0.68, 16.649], [6.161, 3.594, 14.744], [5.368, 9.921, 7.795], [5.729, 2.59, 11.962], [8.024, 6.711, 10.755], [7.702, 9.274, 10.103], [0.792, 3.009, 8.616], [7.914, 2.068, 6.341], [8.447, 5.785, 8.475], [2.76, 0.124, 5.601], [0.438, 2.083, 5.831], [9.157, 5.931, 9.915], [2.792, 8.955, 5.187], [10.309, 5.053, 13.938], [10.353, 7.613, 18.871], [0.62, 7.273, 11.453], [6.883, 4.836, 12.482], [1.498, 6.16, 12.256], [0.823, 3.657, 5.446], [2.284, 3.484, 15.603], [5.771, 1.13, 9.777], [0.038, 6.753, 9.994], [5.422, 9.065, 14.214], [2.025, 2.295, 11.454], [3.788, 9.513, 7.988], [1.086, 4.467, 7.897], [6.609, 2.054, 5.336], [2.963, 7.455, 6.018], [2.294, 4.742, 14.56], [4.731, 3.863, 5.711], [5.421, 0.027, 12.103], [4.726, 5.994, 9.429], [4.02, 1.155, 5.182], [1.553, 0.95, 14.023], [9.933, 7.84, 12.376], [6.462, 8.03, 12.027], [8.201, 5.135, 7.018], [9.337, 1.757, 5.588], [6.716, 5.608, 6.449], [1.282, 1.15, 12.419], [8.079, 3.522, 7.045], [2.84, 0.066, 7.22], [6.01, 0.874, 8.211], [5.851, 7.209, 9.464], [5.057, 2.26, 5.869], [9.622, 5.495, 6.247], [8.91, 3.181, 10.48], [5.271, 8.957, 12.661], [3.342, 8.028, 7.495], [1.396, 0.926, 5.141], [5.08, 5.308, 6.436], [3.14, 8.246, 10.59], [6.262, 3.993, 11.286], [7.493, 1.018, 7.532], [1.637, 2.548, 9.901], [3.496, 1.664, 11.277], [1.676, 6.366, 6.035], [1.59, 8.48, 10.984], [6.968, 7.923, 10.441], [9.743, 3.026, 9.106], [4.261, 6.503, 5.638], [3.535, 9.465, 9.592], [9.447, 4.689, 10.954], [0.707, 5.04, 6.385], [1.265, 4.89, 13.25], [0.707, 1.94, 7.413], [3.385, 6.764, 9.953], [5.08, 1.998, 7.482], [3.932, 8.391, 11.978], [9.03, 4.731, 23.32], [5.497, 10.248, 21.201], [6.065, 3.926, 17.328], [3.779, 2.144, 24.426], [7.279, 2.145, 24.428], [1.922, 0.624, 17.256], [5.528, 6.094, 24.801], [3.76, 1.116, 20.716], [1.994, 4.983, 21.145], [7.259, 7.793, 19.162], [9.072, 5.012, 21.164], [8.925, 8.964, 19.603], [0.275, 8.868, 23.044], [9.031, 3.289, 24.85], [3.778, 8.867, 23.041], [1.017, 8.377, 16.41], [7.292, 10.27, 19.27], [3.783, 6.145, 22.842], [9.058, 10.229, 21.22], [2.086, 2.322, 20.836], [7.273, 8.866, 23.043], [9.023, 9.98, 23.327], [7.277, 6.147, 22.842], [9.024, 0.845, 24.8], [1.97, 7.484, 20.672], [0.256, 6.44, 20.695], [5.526, 9.983, 23.33], [7.283, 3.617, 23.034], [2.028, 3.286, 24.844], [0.283, 1.092, 20.701], [9.126, 3.908, 17.47], [3.874, 1.219, 17.3], [7.283, 2.552, 19.222], [0.279, 6.148, 22.841], [5.531, 4.733, 23.319], [5.527, 0.848, 24.807], [0.275, 7.39, 24.43], [9.021, 7.556, 21.068], [3.777, 7.391, 24.43], [2.007, 10.314, 21.046], [9.023, 8.535, 24.855], [5.53, 5.015, 21.169], [8.949, 3.726, 19.547], [3.819, 2.513, 18.902], [7.269, 6.423, 20.761], [0.277, 2.144, 24.424], [2.026, 6.091, 24.797], [3.781, 3.615, 23.032], [2.027, 0.845, 24.797], [0.275, 0.896, 22.841], [0.351, 5.072, 19.155], [7.268, 1.16, 20.726], [7.273, 7.391, 24.431], [1.266, 2.328, 14.881], [2.048, 3.802, 19.457], [2.026, 9.978, 23.325], [5.586, 8.965, 19.587], [3.759, 6.461, 20.665], [7.98, 5.364, 15.646], [5.461, 2.293, 20.911], [10.355, 10.41, 19.008], [8.032, 2.27, 15.886], [3.784, 0.896, 22.843], [2.026, 8.534, 24.853], [5.577, 3.798, 19.518], [2.554, 7.932, 14.241], [7.274, 0.897, 22.844], [0.279, 3.616, 23.03], [5.524, 8.538, 24.859], [2.03, 4.73, 23.319], [9.027, 6.093, 24.799], [5.529, 3.291, 24.845], [3.514, 9.221, 16.465], [3.773, 4.985, 19.247], [9.132, 1.993, 11.48], [9.049, 2.236, 20.977], [3.656, 2.758, 15.949], [6.205, 0.78, 14.496], [8.09, 10.476, 13.705], [8.342, 6.257, 13.22], [0.629, 10.269, 14.675], [4.024, 7.772, 19.064], [7.344, 3.526, 10.153], [2.988, 0.291, 14.428], [10.333, 5.677, 16.941], [1.497, 3.905, 16.983], [9.112, 10.23, 11.895], [0.275, 2.524, 19.138], [5.099, 4.809, 10.48], [5.538, 7.555, 21.061], [1.991, 8.999, 18.785], [7.287, 5.045, 19.316], [4.067, 10.436, 19.054], [10.388, 1.547, 17.061], [7.215, 3.806, 16.051], [2.217, 9.128, 15.336]]}, "structure_after_r2SCAN": {"cell_angstrom": [10.5, 10.5, 30.0], "elements": "O O Si O O O O O O Si Si O Si Si Si O O O Si O O O Si O O O Si Si O O Si O O O Si O Si O O Si O O O O O Si O Si O Si Si O O Si Si Si O O O O O Si O O O O Si Si O O O O Hf O O Hf Hf O O Hf O O O Hf O O O O O O O O O Hf O O O Hf Hf O O Hf O Hf O O Hf O Hf O Hf O O O Hf O Hf Hf O O O O O Hf Hf O Hf Hf Hf Hf O O O O O O Hf O O O O Hf O O O O O O O La O La O O O O La O La O O O La O O La Tc Tc", "tags": "011110111000001011111011111000010110111000100010011000110110111011010101211221211111222112112222112221111222212121111222221121121111112211222222111111111111111111111111", "positions_angstrom": [[4.499, 5.243, 7.965], [1.711, 3.653, 12.254], [5.091, 1.372, 11.202], [5.554, 0.504, 16.477], [6.589, 3.387, 14.479], [5.368, 9.921, 7.795], [5.763, 2.642, 11.938], [8.025, 6.738, 10.728], [7.704, 9.267, 9.981], [0.792, 3.009, 8.616], [7.914, 2.068, 6.341], [8.447, 5.785, 8.475], [2.76, 0.124, 5.601], [0.438, 2.083, 5.831], [9.16, 5.944, 9.907], [2.792, 8.955, 5.187], [10.374, 5.169, 13.968], [10.314, 7.502, 18.609], [0.626, 7.274, 11.396], [6.87, 4.941, 12.453], [1.519, 6.162, 12.165], [0.823, 3.657, 5.446], [2.353, 3.473, 15.47], [5.784, 1.147, 9.774], [0.037, 6.771, 9.939], [5.49, 9.024, 14.158], [2.045, 2.331, 11.412], [3.788, 9.513, 7.988], [1.086, 4.467, 7.897], [6.609, 2.054, 5.336], [2.963, 7.455, 6.018], [2.365, 4.761, 14.465], [4.731, 3.863, 5.711], [5.433, 0.07, 12.099], [4.72, 6.011, 9.413], [4.02, 1.155, 5.182], [1.512, 0.968, 13.913], [9.941, 7.83, 12.323], [6.406, 8.046, 11.901], [8.201, 5.135, 7.018], [9.337, 1.757, 5.588], [6.716, 5.608, 6.449], [1.265, 1.16, 12.306], [8.079, 3.522, 7.045], [2.84, 0.066, 7.22], [6.01, 0.874, 8.211], [5.862, 7.201, 9.373], [5.057, 2.26, 5.869], [9.622, 5.495, 6.247], [8.907, 3.211, 10.508], [5.271, 8.985, 12.611], [3.342, 8.028, 7.495], [1.396, 0.926, 5.141], [5.08, 5.308, 6.436], [3.13, 8.279, 10.582], [6.27, 4.056, 11.274], [7.493, 1.018, 7.532], [1.699, 2.56, 9.852], [3.526, 1.718, 11.295], [1.676, 6.366, 6.035], [1.569, 8.505, 10.934], [6.964, 7.928, 10.347], [9.759, 2.977, 9.15], [4.261, 6.503, 5.638], [3.535, 9.494, 9.586], [9.475, 4.711, 10.942], [0.707, 5.04, 6.385], [1.289, 4.937, 13.204], [0.707, 1.94, 7.413], [3.397, 6.802, 9.949], [5.08, 1.998, 7.482], [3.894, 8.461, 11.976], [8.981, 4.65, 23.035], [5.456, 10.163, 20.912], [6.123, 3.814, 17.034], [3.73, 2.063, 24.14], [7.23, 2.064, 24.142], [1.933, 0.383, 16.912], [5.479, 6.012, 24.515], [3.719, 1.035, 20.439], [1.944, 4.892, 20.846], [7.216, 7.689, 18.884], [9.025, 4.923, 20.889], [8.875, 8.858, 19.335], [0.226, 8.786, 22.759], [8.982, 3.208, 24.564], [3.729, 8.786, 22.756], [0.842, 8.35, 16.209], [7.251, 10.169, 18.994], [3.733, 6.064, 22.556], [9.009, 10.149, 20.931], [2.038, 2.229, 20.532], [7.224, 8.784, 22.757], [8.974, 9.898, 23.042], [7.227, 6.066, 22.556], [8.975, 0.764, 24.514], [1.925, 7.377, 20.418], [0.208, 6.338, 20.422], [5.477, 9.902, 23.045], [7.234, 3.535, 22.748], [1.978, 3.205, 24.558], [0.242, 1.007, 20.42], [9.097, 3.79, 17.149], [3.853, 1.091, 17.038], [7.267, 2.452, 18.955], [0.23, 6.066, 22.555], [5.482, 4.652, 23.033], [5.478, 0.767, 24.521], [0.226, 7.309, 24.145], [8.972, 7.471, 20.801], [3.728, 7.31, 24.145], [1.953, 10.224, 20.764], [8.974, 8.454, 24.569], [5.49, 4.926, 20.874], [8.933, 3.631, 19.291], [3.782, 2.401, 18.627], [7.222, 6.328, 20.477], [0.228, 2.062, 24.138], [1.977, 6.01, 24.511], [3.732, 3.534, 22.746], [1.978, 0.763, 24.512], [0.226, 0.815, 22.555], [0.263, 4.954, 18.889], [7.228, 1.062, 20.444], [7.224, 7.31, 24.146], [1.284, 2.362, 14.759], [2.007, 3.714, 19.146], [1.977, 9.897, 23.04], [5.537, 8.862, 19.305], [3.723, 6.352, 20.386], [8.044, 5.348, 15.528], [5.421, 2.207, 20.624], [10.308, 10.307, 18.728], [8.103, 2.002, 15.862], [3.735, 0.815, 22.557], [1.977, 8.453, 24.567], [5.544, 3.695, 19.232], [2.264, 8.041, 13.987], [7.225, 0.816, 22.558], [0.23, 3.535, 22.744], [5.475, 8.456, 24.574], [1.981, 4.649, 23.033], [8.978, 6.012, 24.513], [5.48, 3.21, 24.56], [3.469, 8.944, 16.229], [3.747, 4.877, 18.966], [9.058, 2.037, 11.541], [9.02, 2.16, 20.71], [3.706, 2.686, 15.74], [6.444, 0.698, 14.429], [8.17, 10.152, 13.499], [8.248, 6.432, 13.223], [0.509, 10.371, 14.567], [3.979, 7.656, 18.803], [7.358, 3.592, 10.144], [2.912, 0.23, 14.307], [10.363, 5.676, 16.635], [1.605, 3.897, 16.862], [9.206, 10.215, 11.683], [0.226, 2.413, 18.839], [5.084, 4.836, 10.473], [5.499, 7.468, 20.785], [1.952, 8.896, 18.587], [7.265, 4.94, 19.038], [4.005, 10.332, 18.794], [10.324, 1.354, 16.792], [7.424, 3.688, 15.927], [2.097, 9.13, 15.229]]}, "run_times": ["melt and quench of 2 cells with the learned potential PET-MAD, 64 runs (168 atoms): 2,134 to 11,784 s each on 4 vCPUs (AMD EPYC, Intel Xeon).", "r²SCAN relaxation, 128 runs (168 atoms): 155 to 1,141 s each on 16 vCPUs (AMD EPYC, Intel Xeon).", "HSE06 single point, 4 runs (168 atoms): 984 to 2,833 s each on 16 vCPUs (AMD EPYC, Intel Xeon)."]}